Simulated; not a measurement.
{"formula": "Y5Sc3Sb8", "space_group": "R-3m", "property": "band gap", "method": {"name": "HSE06, without phonons or spin–orbit coupling, but for the values that name the coupling", "program": "dft", "known_error": "In our tests HSE06 closed several narrow gaps, of up to 0.3 eV, and an optical one of 0.75 eV. A zero can also be false where the real crystal has a lower symmetry."}, "values": {"band_gap_eV": 0.0, "band_gap_with_spin_orbit_eV": 0.0}, "structure": {"cell": {"a": 8.583, "c": 21}, "sites": [["Y", "3a", 0, 0, 0], ["Y", "3b", 0, 0, 0.5], ["Y", "9d", 0.5, 0, 0.5], ["Sc", "9e", 0.5, 0, 0], ["Sb", "6c", 0, 0, 0.2549], ["Sb", "18h", 0.1633, 0.8367, 0.5867]], "relaxed_in": "r²SCAN+rVV10", "starting_structure": "a calculated one from the Alexandria database"}, "ground_state": {"method": "r²SCAN+rVV10", "program": "dft", "energy_above_hull_meV_per_atom": 14, "band_gap_eV": 0.0, "band_gap_with_spin_orbit_eV": 0.0, "magnetic_order": "none"}, "notes_on_the_results": {"notes": ["The valence and conduction bands overlap, by at least 0.32 eV.", "When HSE06 is made self-consistent with spin–orbit coupling, any gap is still under 0.05 eV."]}, "run_times": {"this_property": ["HSE06 single point with band energies (16 atoms, 50 k-points, bands at 8 k-points): 49 s on 16 vCPUs (AMD EPYC).", "HSE06+SOC single point with band energies (16 atoms, 50 k-points, bands at 3 k-points): 8.8 min on 16 vCPUs (AMD EPYC).", "Together these used 2.6 vCPU-hours."]}}